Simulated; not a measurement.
{"formula": "Y2ZnS4", "space_group": "Pnma", "property": "large polarons", "method": {"name": "r²SCAN, by Fröhlich's model and Feynman's solution of it, from the band masses, the Born charges and the vibrations at Γ", "program": "dft", "known_error": "In our tests on six simple semiconductors and halides, the electrons' coupling lay within 20% of the value that follows from measurements in five (listed by Devreese, arXiv:cond-mat/0004497) and was half of it in CuCl (whose measured phonon we took from memory), and holes, edges of d or f bands and compounds of Pb, Bi or Po weren't tested."}, "notes": ["Masses are in electron masses, at the polar phonons' energy from each band edge, and α is the Fröhlich coupling. The model leaves out short-range forces, which can trap a carrier whatever its α.", "The remaining notes are on the crystal's structure and ground state.", "The gap in r²SCAN is typically 20 to 30% too narrow, by our tests."], "caution": "The crystal's structure or ground state is in some doubt; see the notes after the results.", "structure": {"cell": {"a": 13.518, "b": 7.892, "c": 6.306}, "sites": [["Y", "4a", 0, 0, 0], ["Y", "4c", 0.2336, 0.25, 0.4947], ["Zn", "4c", 0.4081, 0.25, 0.912], ["S", "4c", 0.0687, 0.25, 0.7414], ["S", "4c", 0.4096, 0.25, 0.2738], ["S", "8d", 0.1679, 0.5158, 0.2463]], "relaxed_in": "r²SCAN", "starting_structure": "a calculated one from the Materials Project"}, "values": {"electron_frohlich_coupling": 1.77, "electron_polaron_binding_meV": 71, "electron_polaron_mass_m_e": 1.0, "hole_frohlich_coupling": 1.74, "hole_polaron_binding_meV": 70, "hole_polaron_mass_m_e": 1.1, "mean_longitudinal_polar_phonon_meV": 39}, "ground_state": {"method": "r²SCAN", "program": "dft", "energy_above_hull_meV_per_atom": 17, "magnetic_order": "none"}, "notes_on_the_results": {"notes": ["ε∞ is 5.43 and ε₀ is 13.0, and 1/ε∞ − 1/ε₀, as a mean over directions, is 0.108. The longitudinal polar modes that screen most lie between 33 and 46 meV.", "Electrons, at Γ: the conductivity mass is 0.66, and α uses ⟨√m⟩² = 0.78. Summed over the polar modes, α is 1.77, and with a mean phonon of 39 meV the length √(ħ/2mω) is 11.2 Å. The polaron is bound by 71.0 meV, and its mass is 1.0. With the band's anisotropy, the coupling adds to the polaron's mass, to first order, as α = 2.20 would in a round band. By direction and band, the masses run from about 0.30 to 1.9 or more, so one mass stands for them only roughly.", "Holes, at Γ: the conductivity mass is 0.79, and α uses ⟨√m⟩² = 0.74. Summed over the polar modes, α is 1.74, and with a mean phonon of 39 meV the length √(ħ/2mω) is 11.4 Å. The polaron is bound by 69.8 meV, and its mass is 1.1. With the band's anisotropy, the coupling adds to the polaron's mass, to first order, as α = 1.93 would in a round band. By direction and band, the masses run from about 0.30 to 1.2 or more, so one mass stands for them only roughly.", "Each band within 0.12 eV of an edge is calculated out to 0.4 Å⁻¹ from it, and interpolated smoothly between the calculated directions. The conductivity mass is from the carriers' mean squared speed in those bands, by Boltzmann's weights. Their kT is set to two fifths of the phonons' energy, so that a parabolic band's current would be carried at that energy.", "For the coupling and the range of masses, a band is taken as a parabola in each direction, which understates α and the polaron's mass where it flattens further out. Where it doesn't reach the phonons' energy, the parabola is fitted where it comes nearest to that, and is rough. In the coupling, a split-off band counts by its Boltzmann factor at 300 K, or is left out if it's over 0.04 eV away and flat in some direction. A polaron's mass is the conductivity mass times the factor that Feynman's whole solution gives for the ellipsoid that best fits its band.", "The remaining notes are on the crystal's structure and ground state.", "Learned potentials relaxed some other structures of this formula and put them higher, and DFT didn't calculate them, so one may still be lower."]}, "run_times": {"this_property": ["r²SCAN DFPT Γ-point phonons, permittivity and Born charges with their ground state (28 atoms, 24 k-points, further k-points of its own for the field's response): 6.5 min on 16 vCPUs (AMD EPYC).", "r²SCAN single point with band energies (28 atoms, 18 k-points, bands at 56 k-points): 29 s on 16 vCPUs (AMD EPYC).", "r²SCAN single point with band energies, 3 runs (28 atoms, 18 k-points): from 23 s (bands at 4 k-points) to 30 s (bands at 1 k-point) on 4 vCPUs (AMD EPYC), summing to 79 s.", "Together these used 1.9 vCPU-hours."]}}